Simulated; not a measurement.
{"material": "ZrO2 with Ge on 6.25% of the cation sites, stress-free", "wanted": "its permittivity, stiffness and piezoelectric constants", "series": ["Fluorite oxides with 2 Ge on cation sites, in a cell of 32 formula units, stress-free: the host changes", "ZrO2 with 2 X on cation sites, in a cell of 32 formula units, stress-free: the element X changes", "ZrO2 with n Ge on cation sites, in a cell of 32 formula units, stress-free: the number n changes", "ZrO2 with 2 Ge on cation sites, in a cell of 32 formula units, stress-free: the dopants' arrangement changes"], "method": "Plane-wave PAW DFT in our DFT code, at 0 K, in a neutral periodic cell of 32 formula units, Zr30Ge2O64, with a smooth cutoff centred at 570 eV (510 in HSE06). Structures were searched with the learned potential PET-MAD, and relaxed on the forces of r²SCAN+rVV10. The cations are in one fixed quasi-random arrangement. The search for the tetragonal phase leans against forms in which Hf and Zr lose their eighth bond, so such a form can lie lower. The cell's edges are relaxed and its angles held, but for the monoclinic one. Values in r²SCAN, PBEsol, LDA and HSE06 are each relaxed again in that functional, on its own lattice. Gaps are between the last filled and the first empty level on four k-points that include Γ, after a search for lower electronic states. Optical permittivities and Born charges are by perturbation theory, on k-points that our DFT code refines. The ions' harmonic response, the stiffness and the Berry phases are by finite differences on the k-point (¼, ¼, ¼), and in HSE06 on those four points.", "definitions": "Permittivities are relative and at fixed strain, stiffnesses are at fixed field, and piezoelectric constants are the proper ones. All are those of one domain, with no part from moving walls, hopping defects or a change of phase. Axes 1, 2 and 3 are x, y and z, which lie along or near each cell's a, b and c. In the polar phase a is the long axis, and c points along the polarisation as counted from the fluorite structure. The tetragonal phase has a cell like the fluorite's, and its fourfold axis is that of its largest shift, which is usually a. d33f is along c, with the plane across it clamped. A mean is a third of the trace. The effective polar frequency is that at which one vibration with all the Born charges' strength would give the ions' part of the permittivity. The shifts are means along axis 3, for a field or a strain along it, and linearity is tested only there. Coordinations are Hoppe's effective ones.", "known_errors": ["Mean errors of r²SCAN+rVV10 against measurements at room temperature, with marks that were set beforehand: monoclinic and polar fluorites' static permittivity, 17% on 4 values (mark 25%); bulk yttria-stabilised zirconia's static permittivity, 21% on 4 values (mark 20%) and 44% on 1 change with doping, which misses; doped tetragonal and cubic films' static permittivity, 41% on 6 values (mark 25%), which misses; yttria-stabilised zirconia's optical permittivity, 9% on 1 value (mark 10%).", "For HfO2 and its alloys alone, the sizes were off by these amounts: static permittivity −31 to +145% (8 values).", "For ZrO2 and its alloys alone, the sizes were off by these amounts: static permittivity −11 to +27% (6 values); optical permittivity +9% (1 value).", "Laboratories differ by up to about half on these permittivities. Stiffnesses, piezoelectric constants, strained films and uncompensated vacancies weren't checked against measurements.", "Against denser k-meshes, in one or two doped cells, the semilocal permittivities, stiffnesses and e33 moved by 0.2% at most, and the shears' e by under 2%, but the one k-point splits tetragonal HfO2's two equal principal values by up to 6%.", "In 16 polar cells VASP, along our DFT code's patterns of shifts, differed on average by 2.9% in the ions' part of ε33, 3.7% in e33 and 0.6% in C33.", "In 3 doped hafnias, the standard deviation between two or three quasi-random arrangements was 0 to 2% in the monoclinic phase's mean static permittivity, 1 to 5% in the polar one's, 18 to 39% in the tetragonal one's and 7 to 43% in e33.", "In 5 doped zirconias, the standard deviation between two or three quasi-random arrangements was 0 to 1% in the monoclinic phase's mean static permittivity, 1 to 10% in the polar one's, 2 to 7% in the tetragonal one's and 3 to 32% in e33."], "phases": {"polar orthorhombic (Pca2₁)": {"mean_static_permittivity": {"r²SCAN+rVV10": 27.0, "r²SCAN": 28.1, "PBEsol": 28.0, "LDA": 25.9, "HSE06": 27.1}, "static_permittivity_11_22_33": {"r²SCAN+rVV10": [20.5, 29.5, 30.9], "r²SCAN": [20.8, 31.4, 32.1], "PBEsol": [21.8, 30.9, 31.2], "LDA": [20.7, 28.1, 29.1], "HSE06": [20.3, 30.3, 30.8]}, "mean_optical_permittivity": {"r²SCAN+rVV10": 4.99, "r²SCAN": 4.97, "PBEsol": 5.46, "LDA": 5.44, "HSE06": 4.63}, "e33_C_per_m2": {"r²SCAN+rVV10": -1.89, "r²SCAN": -1.75, "PBEsol": -1.76, "LDA": -1.94, "HSE06": -1.72}, "e31_C_per_m2": {"r²SCAN+rVV10": -2.29, "r²SCAN": -2.51, "PBEsol": -2.18, "LDA": -1.7, "HSE06": -2.64}, "e32_C_per_m2": {"r²SCAN+rVV10": -2.16, "r²SCAN": -2.06, "PBEsol": -2.04, "LDA": -1.99, "HSE06": -1.93}, "e15_C_per_m2": {"r²SCAN+rVV10": -0.39, "r²SCAN": -0.46, "PBEsol": -0.38, "LDA": -0.26, "HSE06": -0.51}, "e24_C_per_m2": {"r²SCAN+rVV10": 1.04, "r²SCAN": 1.06, "PBEsol": 1.03, "LDA": 1.04, "HSE06": 0.92}, "d33_pm_per_V": {"r²SCAN+rVV10": -2.5, "r²SCAN": -2.0, "PBEsol": -2.3, "LDA": -3.2, "HSE06": -2.1}, "d31_pm_per_V": {"r²SCAN+rVV10": -5.4, "r²SCAN": -7.3, "PBEsol": -5.2, "LDA": -2.5, "HSE06": -8.5}, "d32_pm_per_V": {"r²SCAN+rVV10": -3.2, "r²SCAN": -2.7, "PBEsol": -3.1, "LDA": -3.1, "HSE06": -1.9}, "d15_pm_per_V": {"r²SCAN+rVV10": -6.1, "r²SCAN": -8.7, "PBEsol": -6.1, "LDA": -3.5, "HSE06": -10.8}, "d24_pm_per_V": {"r²SCAN+rVV10": 13.4, "r²SCAN": 14.2, "PBEsol": 13.9, "LDA": 13.3, "HSE06": 11.8}, "d33f_pm_per_V": {"r²SCAN+rVV10": -4.96, "r²SCAN": -4.59, "PBEsol": -4.78, "LDA": -5.09, "HSE06": -4.4}, "C11_C22_C33_GPa": {"r²SCAN+rVV10": [309, 371, 380], "r²SCAN": [281, 370, 379], "PBEsol": [304, 360, 367], "LDA": [350, 380, 381], "HSE06": [267, 382, 388]}, "C23_C13_C12_GPa": {"r²SCAN+rVV10": [130, 96, 119], "r²SCAN": [130, 86, 110], "PBEsol": [128, 99, 119], "LDA": [135, 118, 141], "HSE06": [133, 76, 106]}, "C44_C55_C66_GPa": {"r²SCAN+rVV10": [78, 63, 101], "r²SCAN": [76, 52, 92], "PBEsol": [74, 62, 99], "LDA": [78, 74, 111], "HSE06": [79, 47, 92]}, "Hill_bulk_and_shear_moduli_GPa": {"r²SCAN+rVV10": [193, 93], "r²SCAN": [184, 87], "PBEsol": [190, 90], "LDA": [211, 98], "HSE06": [181, 86]}, "gap_eV": {"r²SCAN+rVV10": 4.3, "r²SCAN": 4.34, "PBEsol": 3.66, "LDA": 3.67, "HSE06": 5.53}, "lattice_constants_A": {"r²SCAN+rVV10": [5.296, 5.042, 5.069], "r²SCAN": [5.318, 5.053, 5.082], "PBEsol": [5.279, 5.033, 5.058], "LDA": [5.228, 4.998, 5.02], "HSE06": [5.306, 5.037, 5.068]}, "what_explains_them_in_r²SCAN+rVV10": {"volume_per_cation_site_A3": 33.84, "density_g_per_cm3": 5.99, "by_element": {"Ge": {"coordination": 5.4, "bond_A": 1.911, "bader_charge_e": 2.52, "mean_born_charge_e": 4.45, "shift_against_O_pm_per_MV_per_cm": 0.59, "shift_against_O_pm_per_percent_of_strain": -0.27}, "Zr": {"coordination": 6.5, "bond_A": 2.135, "bader_charge_e": 2.69, "mean_born_charge_e": 5.36, "shift_against_O_pm_per_MV_per_cm": 1.13, "shift_against_O_pm_per_percent_of_strain": -1.38}, "O": {"coordination": 3.2, "bond_A": 2.115, "bader_charge_e": -1.34, "mean_born_charge_e": -2.65}}, "largest_shear_stress_that_the_held_shape_leaves_GPa": 1.0, "anions'_mean_polar_shift_A": 0.234, "effective_polar_frequency_per_cm": 290, "ions'_part_of_the_permittivity_33": {"linear": 25.9, "between fields of ±1 MV/cm": 26.0}, "with_the_ions_clamped": {"e33_C_per_m2": 0.59, "C33_GPa": 434}, "ions'_part_of_e33_C_per_m2": {"linear": -2.48, "between strains of ±0.5%": -2.49}}}, "tetragonal (P4₂/nmc)": {"mean_static_permittivity": {"r²SCAN+rVV10": 39.3, "r²SCAN": 44.5, "PBEsol": 41.4, "LDA": 33.5, "HSE06": 43.3}, "static_permittivity's_principal_values": {"r²SCAN+rVV10": [19.4, 48.3, 50.4], "r²SCAN": [19.0, 55.1, 59.3], "PBEsol": [21.1, 50.3, 52.7], "LDA": [23.4, 35.5, 41.7], "HSE06": [19.2, 51.4, 59.3]}, "mean_optical_permittivity": {"r²SCAN+rVV10": 5.04, "r²SCAN": 5.01, "PBEsol": 5.52, "LDA": 5.52, "HSE06": 4.67}, "Hill_bulk_and_shear_moduli_GPa": {"r²SCAN+rVV10": [188, 59]}, "gap_eV": {"r²SCAN+rVV10": 4.63, "r²SCAN": 4.64, "PBEsol": 4.06, "LDA": 4.06, "HSE06": 5.82}, "lattice_constants_A": {"r²SCAN+rVV10": [5.201, 5.068, 5.076], "r²SCAN": [5.231, 5.081, 5.083], "PBEsol": [5.177, 5.057, 5.067], "LDA": [5.093, 5.019, 5.041], "HSE06": [5.211, 5.066, 5.066]}, "share_of_Hf_and_Zr_with_eight_bonds_of_those_that_vacancies_allow": {"r²SCAN+rVV10": 1.0, "r²SCAN": 1.0, "PBEsol": 1.0, "LDA": 1.0, "HSE06": 0.93}, "what_explains_them_in_r²SCAN+rVV10": {"volume_per_cation_site_A3": 33.45, "density_g_per_cm3": 6.059, "by_element": {"Ge": {"coordination": 4.0, "bond_A": 1.799, "bader_charge_e": 2.48, "mean_born_charge_e": 3.9, "shift_against_O_pm_per_MV_per_cm": 0.75}, "Zr": {"coordination": 6.6, "bond_A": 2.146, "bader_charge_e": 2.7, "mean_born_charge_e": 5.43, "shift_against_O_pm_per_MV_per_cm": 1.8}, "O": {"coordination": 3.0, "bond_A": 2.104, "bader_charge_e": -1.34, "mean_born_charge_e": -2.67}}, "largest_shear_stress_that_the_held_shape_leaves_GPa": 0.3, "anions'_mean_tetragonal_shift_along_a_b_c_A": [0.28, 0.0, 0.09], "effective_polar_frequency_per_cm": 233, "ions'_part_of_the_permittivity_33": {"linear": 43.3, "between fields of ±1 MV/cm": 43.4}}}, "monoclinic (P2₁/c)": {"mean_static_permittivity": {"r²SCAN+rVV10": 19.7, "r²SCAN": 20.3, "PBEsol": 20.5, "LDA": 19.4, "HSE06": 19.2}, "static_permittivity's_principal_values": {"r²SCAN+rVV10": [16.7, 20.3, 22.3], "r²SCAN": [17.4, 20.8, 22.7], "PBEsol": [17.3, 21.1, 23.2], "LDA": [16.2, 19.9, 21.9], "HSE06": [16.7, 19.7, 21.3]}, "mean_optical_permittivity": {"r²SCAN+rVV10": 4.83, "r²SCAN": 4.81, "PBEsol": 5.27, "LDA": 5.26, "HSE06": 4.48}, "Hill_bulk_and_shear_moduli_GPa": {"r²SCAN+rVV10": [210, 86]}, "gap_eV": {"r²SCAN+rVV10": 4.06, "r²SCAN": 4.1, "PBEsol": 3.41, "LDA": 3.38, "HSE06": 5.28}, "lattice_constants_A": {"r²SCAN+rVV10": [5.35, 5.126, 5.151], "r²SCAN": [5.368, 5.14, 5.161], "PBEsol": [5.327, 5.115, 5.157], "LDA": [5.27, 5.073, 5.129], "HSE06": [5.354, 5.132, 5.145]}, "what_explains_them_in_r²SCAN+rVV10": {"angles_deg": [90.0, 90.0, 98.7], "volume_per_cation_site_A3": 34.91, "density_g_per_cm3": 5.806, "by_element": {"Ge": {"coordination": 5.5, "bond_A": 1.921, "bader_charge_e": 2.52, "mean_born_charge_e": 4.47, "shift_against_O_pm_per_MV_per_cm": 0.75}, "Zr": {"coordination": 6.5, "bond_A": 2.132, "bader_charge_e": 2.68, "mean_born_charge_e": 5.28, "shift_against_O_pm_per_MV_per_cm": 0.58}, "O": {"coordination": 3.3, "bond_A": 2.117, "bader_charge_e": -1.34, "mean_born_charge_e": -2.62}}, "effective_polar_frequency_per_cm": 346, "ions'_part_of_the_permittivity_33": {"linear": 15.3, "between fields of ±1 MV/cm": 15.4}}}}, "changes": {"from": "ZrO2, stress-free", "the polar phase's mean static permittivity": {"r²SCAN+rVV10": 2.0, "r²SCAN": 2.3, "PBEsol": 1.6, "LDA": 1.4, "HSE06": 2.3, "methods_agree_on_the_sign": "yes"}, "the polar phase's e33, in C/m²": {"r²SCAN+rVV10": -0.23, "r²SCAN": -0.27, "PBEsol": -0.2, "LDA": -0.16, "HSE06": -0.31, "methods_agree_on_the_sign": "yes"}, "the polar phase's d33 with its plane clamped, in pm/V": {"r²SCAN+rVV10": -0.53, "r²SCAN": -0.69, "PBEsol": -0.49, "LDA": -0.33, "HSE06": -0.84, "methods_agree_on_the_sign": "yes"}, "the tetragonal phase's mean static permittivity": {"r²SCAN+rVV10": -9.4, "r²SCAN": -12.3, "PBEsol": -10.1, "LDA": -6.7, "HSE06": -9.0, "methods_agree_on_the_sign": "yes"}, "the monoclinic phase's mean static permittivity": {"r²SCAN+rVV10": -0.1, "r²SCAN": 0.2, "PBEsol": -0.1, "LDA": -0.1, "HSE06": 0.0, "methods_agree_on_the_sign": "too close to tell"}}, "r²SCAN+rVV10_structure_of_the_polar_phase": {"cell_A": [[10.592, 0.0, 0.0], [0.0, 10.084, 0.0], [0.0, 0.0, 10.137]], "fractional_positions": {"Ge": "0.9706 0.0060 0.9922; 0.7798 0.5034 0.7351", "Zr": "0.9842 0.9912 0.5004; 0.0115 0.7658 0.7589; 0.0192 0.7613 0.2472; 0.9796 0.4920 0.9965; 0.9927 0.4970 0.4972; 0.0117 0.2551 0.7442; 0.0146 0.2531 0.2482; 0.7604 0.9905 0.7509; 0.7680 0.9961 0.2430; 0.7337 0.7451 0.9899; 0.7362 0.7599 0.4974; 0.7682 0.4903 0.2548; 0.7297 0.2622 0.9980; 0.7396 0.2638 0.5087; 0.4915 0.9900 0.9998; 0.4877 0.9919 0.5020; 0.5100 0.7486 0.7463; 0.5192 0.7548 0.2503; 0.4792 0.4868 0.0057; 0.4848 0.4946 0.5024; 0.5111 0.2575 0.7525; 0.5198 0.2579 0.2575; 0.2645 0.9931 0.7559; 0.2709 0.9904 0.2520; 0.2370 0.7555 0.0040; 0.2334 0.7601 0.5050; 0.2588 0.4936 0.7521; 0.2627 0.4875 0.2523; 0.2318 0.2487 0.9998; 0.2377 0.2557 0.5000", "O": "0.8568 0.8586 0.8729; 0.8846 0.8573 0.6224; 0.8635 0.8566 0.3675; 0.9147 0.8805 0.1161; 0.9231 0.5958 0.8191; 0.8164 0.5923 0.5776; 0.9323 0.5942 0.3269; 0.8212 0.5969 0.0823; 0.8371 0.3771 0.8641; 0.8920 0.3672 0.6241; 0.8679 0.3550 0.3741; 0.8861 0.3539 0.1183; 0.9300 0.0953 0.8360; 0.8250 0.1006 0.5866; 0.9322 0.0922 0.3277; 0.8214 0.0933 0.0660; 0.6084 0.8774 0.8700; 0.6365 0.8949 0.6217; 0.6154 0.8940 0.3715; 0.6511 0.8818 0.1198; 0.6814 0.6325 0.8155; 0.5670 0.6627 0.5676; 0.6829 0.6546 0.3253; 0.5681 0.6527 0.0710; 0.5890 0.3690 0.8941; 0.6510 0.4009 0.6482; 0.6179 0.3931 0.3872; 0.6365 0.3924 0.1339; 0.6753 0.1474 0.8305; 0.5720 0.1634 0.5741; 0.6879 0.1586 0.3294; 0.5748 0.1479 0.0878; 0.3583 0.8567 0.8764; 0.3857 0.8584 0.6277; 0.3665 0.8544 0.3776; 0.4012 0.8588 0.1252; 0.4254 0.5912 0.8285; 0.3202 0.5961 0.5795; 0.4326 0.5886 0.3233; 0.3149 0.5895 0.0797; 0.3482 0.3589 0.8767; 0.3888 0.3607 0.6273; 0.3658 0.3573 0.3785; 0.3857 0.3496 0.1287; 0.4300 0.0924 0.8283; 0.3212 0.0926 0.5779; 0.4343 0.0934 0.3293; 0.3208 0.0873 0.0723; 0.0975 0.9028 0.8991; 0.1337 0.8944 0.6364; 0.1149 0.8926 0.3833; 0.1612 0.8675 0.1455; 0.1743 0.6616 0.8268; 0.0680 0.6597 0.5812; 0.1796 0.6502 0.3347; 0.0672 0.6498 0.0751; 0.0999 0.3895 0.8708; 0.1399 0.3915 0.6220; 0.1145 0.3884 0.3727; 0.1348 0.3819 0.1222; 0.1796 0.1597 0.8188; 0.0697 0.1569 0.5721; 0.1834 0.1566 0.3218; 0.0660 0.1342 0.0718"}}, "run_times": ["one phase's search with PET-MAD, and its r²SCAN+rVV10 relaxations in our DFT code, 3 runs (96 atoms): 198 to 278 s each on 4 vCPUs (AMD EPYC).", "one phase's search with PET-MAD, and its r²SCAN+rVV10 relaxations in our DFT code, 3 runs (96 atoms): 180 to 266 s each on 8 vCPUs (AMD EPYC).", "r²SCAN+rVV10 relaxations and responses to fields and strains, for 3 phases, in our DFT code (96 atoms): 3,384 s on 8 vCPUs (AMD EPYC).", "the phases relaxed again in r²SCAN, in our DFT code, with steps from PET-MAD (96 atoms): 178 s on 4 vCPUs (AMD EPYC).", "r²SCAN relaxations and responses to fields and strains, for 3 phases, in our DFT code (96 atoms): 2,114 s on 8 vCPUs (AMD EPYC).", "the phases relaxed again in PBEsol, in our DFT code, with steps from PET-MAD (96 atoms): 145 s on 4 vCPUs (AMD EPYC).", "PBEsol relaxations and responses to fields and strains, for 3 phases, in our DFT code (96 atoms): 1,360 s on 8 vCPUs (AMD EPYC).", "the phases relaxed again in LDA, in our DFT code, with steps from PET-MAD (96 atoms): 173 s on 4 vCPUs (AMD EPYC).", "LDA relaxations and responses to fields and strains, for 3 phases, in our DFT code (96 atoms): 1,236 s on 8 vCPUs (AMD EPYC).", "HSE06 relaxations and responses to fields and strains, for 3 phases, in our DFT code (96 atoms): 331 s on one H200."]}